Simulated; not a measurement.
{"formula": "Y3PdO6", "space_group": "R-3", "property": "magnetic ordering temperature, exchange couplings and magnons", "method": {"name": "r²SCAN fit to collinear orders' energies, with a classical Monte Carlo", "program": "The DFT code and UppASD 6.0.2", "known_error": "On insulators in our tests, it came within a quarter of the measured ordering temperature for 8 of 17, and was mostly too high."}, "notes": ["These values belong to the calculated collinear order, which may well not be the real one, and another order would have others.", "The couplings are from the energies of collinear orders, with the relaxed crystal held. 6 runs were made, in cells of up to 40 atoms. The k-meshes have 18 to 27 points.", "The Curie–Weiss temperature is much rougher than an ordering temperature, and can have the wrong sign where couplings compete.", "With the same couplings, quantum spins S would have mean-field and Curie–Weiss temperatures (S + 1)/S times as large as these classical ones.", "An element's sites are numbered as they come in the structure.", "The remaining notes are on the crystal's structure and ground state.", "r²SCAN can choose the wrong magnetic order, or give one to a crystal that really has none."], "caution": "Some of these results are doubtful; see the notes after them.", "values": {"neel_temperature_K": null}, "structure": {"cell": {"a": 9.504, "c": 10.855}, "sites": [["Y", "18f", 0.044, 0.268, 0.2044], ["Pd", "3a", 0, 0, 0], ["Pd", "3b", 0, 0, 0.5], ["O", "18f", 0.0286, 0.2272, 0.4039], ["O", "18f", 0.0291, 0.1804, 0.8845]], "relaxed_in": "r²SCAN", "starting_structure": "a calculated one from the Alexandria database"}, "ground_state": {"method": "r²SCAN", "program": "dft", "energy_above_hull_meV_per_atom": 87, "magnetic_order": "antiferromagnetic", "kind_of_order_is_decided_in_this_method": false}, "notes_on_the_results": {"notes": ["The fit is too poor for any of the figures below to be given as a value. Such a misfit comes from couplings of more than two spins, from orbitals that are filled differently in different orders, or from longer couplings than could be fitted.", "They are fitted to E = −Σ J e·e over pairs of unit vectors, so a positive J favours parallel spins. There are 2 couplings, out to 9.1 Å, which take in those of longer bonds. Of the couplings, 1 is too small to tell from none, and taken as none. The fit misses the energies by 0.03 meV per spin, where those energies span 0.35 meV per spin. The spins are Pd2 2.0 μB, by the orders' net moments.", "The chief couplings in meV, each with the first atom's number of such neighbours and how their spins lie: Pd2–Pd2 −0.05 (6 at 6.57 Å, opposed).", "All of one atom's couplings add up to: Pd2 +0.33 meV. In such a sum each counts as positive where it favours this order. In the model, parallel spins lie 0.33 meV per spin above this order, with the structure held.", "In the model this order is stable against every small turn, so no spiral, canting or other order lies lower.", "In a classical Monte Carlo (UppASD) it orders at 0.92 K, against 1.3 K in mean field. The Curie–Weiss temperature is −1.3 K for these classical spins.", "Magnons, by UppASD's linear spin-wave theory without anisotropy: their band is 0.33 meV wide, and long waves travel at 0.19 km/s.", "The remaining notes are on the crystal's structure and ground state.", "The magnetic order is undecided, since the lowest states are too close to rank with confidence.", "The gap depends on the order: in r²SCAN and on the same k-points, another state, with a net moment of 1.0 μB per formula unit, has a gap that is 0.08 eV narrower.", "Without a U, the gap in r²SCAN of a compound with moments on an open d shell can be several times too narrow."]}, "run_times": {"this_property": ["r²SCAN single point, 6 runs (40 atoms, spin-polarised): from 10 s (3×3×3 k-mesh) to 18 s (20 k-points) on 16 vCPUs (AMD EPYC), summing to 91 s.", "UppASD, classical Heisenberg Monte Carlo temperature scan with the model's ground state and spin waves (2 spins and 6 couplings per cell, supercells of some thousands of spins): 19 s on 16 vCPUs (AMD EPYC).", "Together these used 29 vCPU-minutes."]}}